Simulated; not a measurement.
{"formula": "SrFeTeO6", "space_group": "C2", "property": "surface energy and band edges", "of": {"face": "(1 1 -1)", "terminations": ["2 O, with Fe at 0.51 Å beneath it as cut", "O, with O at 0.25 Å and Te at 0.60 Å beneath it as cut"]}, "method": {"name": "r²SCAN on a slab", "program": "dft"}, "notes": ["The cut breaks 5.7 Sr–O (2.52 to 2.54 Å), 2.8 Fe–O (2.09 Å) and 2.8 Te–O (1.95 Å) bonds per nm², for the two new faces together.", "The slab's two sides differ, so its energy and stress are their means, and any pair of numbers is in the order of the terminations.", "The slab is bare and stoichiometric. A learned potential (PET-OMat) chose its cut.", "The values leave out spin–orbit coupling.", "The remaining notes are on the crystal's structure and ground state.", "r²SCAN can choose the wrong magnetic order, or give one to a crystal that really has none."], "caution": "Some of these results are doubtful; see the notes after them.", "values": {"mean_surface_energy_J_per_m2": null, "ionisation_energy_eV": null, "electron_affinity_eV": null}, "structure": {"cell": {"a": 5.256, "b": 8.669, "c": 5.403, "beta": 91.94}, "sites": [["Sr", "2a", 0, 0, 0], ["Fe", "2b", 0, 0.6732, 0.5], ["Te", "2b", 0, 0.3341, 0.5], ["O", "4c", 0.1165, 0.5109, 0.6976], ["O", "4c", 0.1808, 0.1992, 0.7161], ["O", "4c", 0.1906, 0.8176, 0.6874]], "relaxed_in": "r²SCAN", "starting_structure": "a calculated one from the Open Quantum Materials Database", "slab": {"atoms": 90, "thickness_A": 17.5, "surface_cell": {"a": 7.34, "b": 10.14, "gamma": 70.6}}}, "ground_state": {"method": "r²SCAN", "program": "dft", "energy_above_hull_meV_per_atom": 0, "magnetic_order": "antiferromagnetic"}, "notes_on_the_results": {"notes": ["As cut, the slab has an electric field inside, from a polar cut or from charge that passes between its sides, and it wasn't relaxed. Another termination of this face needn't have one. Such a field tilts a slab's levels, and makes its energy depend on its thickness. So its figures are unreliable, and none is given as a value.", "In r²SCAN+U (U = 2.5 eV on Fe) the crystal has a gap of 0.49 eV. Here it's relaxed and cut without the U, which our slabs keep only for closed shells, or for magnets with a clear gap. The slab's d or f electrons may still have settled in other orbitals than the crystal's, which isn't checked directly.", "The remaining notes are on the crystal's structure and ground state.", "Without a U, the gap in r²SCAN of a compound with moments on an open d shell can be several times too narrow."], "on_the_method": {"known_error": "None applies, since it gives no value."}}, "run_times": {"this_property": ["The learned potential PET-OMat, first guess at the structure, which DFT may not use (18 atoms): 10 s on 4 vCPUs (AMD EPYC).", "The learned potential PET-OMat, screening and relaxations of candidate slabs, 6 runs: from 86 s (at most 96 atoms, 1 face) to 9.0 min (at most 96 atoms, 13 faces) on 16 vCPUs (AMD EPYC), summing to 23 min.", "r²SCAN single point, 36 runs (spin-polarised): from 23 s (18 atoms, 144 k-points) to 45 min (108 atoms, 48 k-points, cell with vacuum) on 16 vCPUs, summing to 3.6 h.", "r²SCAN single point, 2 runs (18 atoms, 120 k-points, spin-polarised): 55 to 73 s each on 4 vCPUs (Intel Xeon 6975P-C).", "r²SCAN single point, 2 runs (spin-polarised): 3 s (18 atoms, 120 k-points) and 6 s (72 atoms, 12 k-points, cell with vacuum) on one H100 GPU.", "r²SCAN relaxation in a fixed cell, 9 runs (spin-polarised, cell with vacuum): from 82 s (72 atoms, 9 k-points, 5 steps) to 6.8 min (54 atoms, 56 k-points, 8 steps) on 16 vCPUs (AMD EPYC), summing to 41 min.", "r²SCAN single point with band energies, 4 runs (spin-polarised): from 19 s (18 atoms, 72 k-points, bands at 1 k-point) to 6.4 min (108 atoms, 12 k-points, bands at 17 k-points, cell with vacuum) on 16 vCPUs, summing to 18 min.", "r²SCAN single point with band energies (18 atoms, 32 k-points, bands at 1 k-point, spin-polarised): 23 s on 4 vCPUs (Intel Xeon).", "HSE06 single point with band energies (18 atoms, 32 k-points, bands at 3 k-points, spin-polarised): 63 s on 16 vCPUs (Intel Xeon).", "HSE06 single point, 3 runs (72 atoms, spin-polarised, cell with vacuum): from 4.1 min (4 k-points) to 16 min (6 k-points) on 16 vCPUs, summing to 27 min.", "HSE06 single point (36 atoms, 16 k-points, spin-polarised, cell with vacuum): 2.4 h on 16 vCPUs (AMD EPYC).", "Together these used 126 vCPU-hours and 9 s of an H100.", "These runs were for 9 cuts of its faces together."]}}